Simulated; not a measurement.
{"formula": "La8GaSn2", "space_group": "C2/m", "property": "electric field gradients and quadrupole couplings", "method": {"name": "r²SCAN", "program": "dft", "known_error": "In our tests on 74 crystals, none a known magnet or with a U, 83 quadrupole couplings lay typically 10% from the measured ones, but small ones can be far off, and in four salts with nearly degenerate d orbitals Fe's Mössbauer splittings were mostly 1.6 to 3 times too large."}, "notes": ["The gradients are for atoms at rest. Vzz is the tensor's principal value of largest size. A coupling is the size of eQVzz/h, for the isotope's tabulated quadrupole moment Q (Stone, IAEA, INDC(NDS)-0833, 2021). A site's number counts its element's sites in the structure's order.", "Spin–orbit coupling is left out, which can move the gradients at and beside Sn. In our tests it moved some heavy elements' by next to nothing, and Bi's in Bi₂Se₃ by over half.", "The gradients are those of the magnetic state, whose order, uneven filling of the orbitals or slight distortion can give a site a gradient or an asymmetry that the structure's symmetry forbids. Where it makes a site's atoms differ, the largest is given. An NQR line leaves out the hyperfine field of that order, which would split it."], "caution": "Some of these results are doubtful; see the notes after them.", "structure": {"cell": {"a": 19.852, "b": 5.386, "c": 7.079, "beta": 108.22}, "sites": [["La", "4i", 0.0873, 0, 0.4626], ["La", "4i", 0.1548, 0, 0.9902], ["La", "4i", 0.2833, 0, 0.6953], ["La", "4i", 0.4968, 0, 0.2295], ["Ga", "2a", 0, 0, 0], ["Sn", "4i", 0.3291, 0, 0.2704]], "relaxed_in": "r²SCAN", "starting_structure": "a calculated one from the Alexandria database"}, "values": {"sites": {"La1": {"Vzz_1e21_V_per_m2": -4.77, "asymmetry": 0.74, "isotope": "139La", "quadrupole_coupling_size_MHz": 23.8, "highest_NQR_line_MHz": 4.79}, "La2": {"Vzz_1e21_V_per_m2": -14.0, "asymmetry": 0.42, "isotope": "139La", "quadrupole_coupling_size_MHz": 69.8, "highest_NQR_line_MHz": 14.7}, "La3": {"Vzz_1e21_V_per_m2": -10.7, "asymmetry": 0.04, "isotope": "139La", "quadrupole_coupling_size_MHz": 53.5, "highest_NQR_line_MHz": 11.5}, "La4": {"Vzz_1e21_V_per_m2": -12.2, "asymmetry": 0.6, "isotope": "139La", "quadrupole_coupling_size_MHz": 61.0, "highest_NQR_line_MHz": 12.6}, "Ga": {"Vzz_1e21_V_per_m2": 2.71, "asymmetry": 0.63, "Vzz_axis": "towards a neighbouring La", "isotope": "69Ga", "quadrupole_coupling_size_MHz": 11.2, "highest_NQR_line_MHz": 5.97}, "Sn": {"Vzz_1e21_V_per_m2": -4.65, "asymmetry": 0.84}}}, "ground_state": {"method": "r²SCAN", "program": "dft", "energy_above_hull_meV_per_atom": 60, "magnetic_order": "ferromagnetic", "kind_of_order_is_decided_in_this_method": false}, "notes_on_the_results": {"notes": ["By Löwdin's projections, Ga's p orbital along the axis of Vzz holds 0.79 electrons, and the two across it 0.79 each on average. These counts move charge from anions to cations, so they compare only between sites with like neighbours, and to about 0.03 electron. In our tests an imbalance of under 0.2 electron followed the gradient poorly.", "At La1, La2, La3, La4 and Sn, a coarser mesh of k-points may change the gradient by up to a quarter, or by 0.04 × 10²¹ V/m² where it is small.", "Where the asymmetry is near 1, Vzz's sign and axis say little.", "The remaining notes are on the crystal's structure and ground state.", "The magnetic order is undecided, since the lowest states are too close to rank with confidence. DFT often gives a metal weak moments that the real one lacks, so this one's may not be real."]}, "run_times": {"this_property": ["r²SCAN single point with electric field gradients, 2 runs (11 atoms, spin-polarised): 86 s (243 k-points) and 3.0 min (576 k-points) on 16 vCPUs (AMD EPYC).", "r²SCAN single point (11 atoms, 280 k-points, spin-polarised): 1.9 min on 16 vCPUs (AMD EPYC).", "Together these used 1.7 vCPU-hours."]}}